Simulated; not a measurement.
{"formula": "RbLiFe2Cl8", "space_group": "C2/m", "property": "Bader charges", "method": {"name": "r²SCAN+U+rVV10 (U = 2.5 eV on Fe), with Bader's analysis of the density", "program": "our DFT code", "known_error": "In our tests on over 100 crystals, our DFT code's and VASP's mean charges of an element differed by 0.01 e in the median, and by about 0.3 e at most, in perchlorates, where our DFT code's match a calculation with all the electrons."}, "notes": ["A Bader charge is not an oxidation state: in a salt it's usually smaller, and in an alloy it also counts how the atoms share the space.", "Our own script averages the atoms' charges, and gives any maximum of the density on a bond between two like atoms of a non-metal or metalloid to those atoms.", "The remaining notes are on the crystal's structure and ground state.", "In our tests on five chlorides and bromides, the gap in r²SCAN with a U was up to 1.5 eV too narrow.", "r²SCAN+U+rVV10 can choose the wrong magnetic order, or give one to a crystal that really has none."], "structure": {"cell": {"a": 10.13, "b": 7.153, "c": 9.167, "beta": 100.13}, "sites": [["Rb", "2a", 0, 0, 0], ["Li", "2c", 0, 0, 0.5], ["Fe", "4i", 0.3985, 0, 0.709], ["Cl", "4i", 0.2467, 0, 0.5063], ["Cl", "4i", 0.3196, 0, 0.9184], ["Cl", "8j", 0.0291, 0.2503, 0.7075]], "relaxed_in": "r²SCAN+U+rVV10 (U = 2.5 eV on Fe)", "starting_structure": "a calculated one from the Alexandria database"}, "values": {"mean_charges_e": {"Rb": 0.9, "Li": 0.92, "Fe": 1.62, "Cl": -0.63}, "mean_basin_volumes_Å3": {"Rb": 29.0, "Li": 3.7, "Fe": 11.2, "Cl": 32.5}}, "ground_state": {"method": "r²SCAN+U+rVV10", "program": "our DFT code", "energy_above_hull_meV_per_atom": 26, "magnetic_order": "antiferromagnetic"}, "notes_on_the_results": {"notes": ["The basins leave out 4% of the cell, where the density is under 0.001 electrons per bohr³."]}, "run_times": {"this_property": ["Our DFT code, r²SCAN+U+rVV10 single point with Bader charges (24 atoms, 64 k-points, spin-polarised): 88 s on 16 vCPUs (Intel Xeon)."]}}